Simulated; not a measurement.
{"formula": "Rb3Mo2Br9", "space_group": "P6_3/mmc", "property": "Raman spectrum", "method": {"name": "harmonic modes at Γ, from force constants by displacements in r²SCAN+U+rVV10", "program": "The DFT code, with our own scripts for the modes and their symmetries", "known_error": "In our tests on 11 magnets with a gap, ten of them with a U, half of 62 measured Raman lines were met within 1.2%, and nine in ten within 3.8%."}, "notes": ["Only a few kinds of bond are examined in naming a mode's motion, so it may also stretch others.", "At third order the DFT code takes a magnet only in a GGA without a U, whose gap is usually far too narrow, and the response may then be several times too large.", "The magnetic order has less symmetry than the atoms, and the modes are averaged over its domains, so any splitting that it causes is left out.", "Scattering by magnons is left out.", "The remaining notes are on the crystal's structure and ground state.", "r²SCAN+U+rVV10 can choose the wrong magnetic order, or give one to a crystal that really has none."], "caution": "Some of these results are doubtful; see the notes after them.", "structure": {"cell": {"a": 7.42, "c": 18.756}, "sites": [["Rb", "2b", 0, 0, 0.25], ["Rb", "4f", "1/3", "2/3", 0.0668], ["Mo", "4f", "1/3", "2/3", 0.6622], ["Br", "6h", 0.5013, 1.0026, 0.25], ["Br", "12k", 0.1677, 0.3354, 0.5868]], "relaxed_in": "r²SCAN+U+rVV10 (U = 2.7 eV on Mo)", "starting_structure": "a measured one from the Crystallography Open Database"}, "values": {"lines_allowed_by_symmetry": 19, "strongest_line_cm-1": null, "strongest_line_percent_of_area": null, "strongest_line_efficiency_1e-9_per_cm_per_sr": null, "total_efficiency_1e-9_per_cm_per_sr": null, "lines": [{"frequency_cm-1": 22, "symmetry": "E2g", "kinetic_energy_and_motion": "Br 66%, Mo 20%; shifts Mo₂Br₉ groups"}, {"frequency_cm-1": 24, "symmetry": "E1g", "kinetic_energy_and_motion": "Br 91%; turns Mo₂Br₉ groups"}, {"frequency_cm-1": 45, "symmetry": "E2g", "kinetic_energy_and_motion": "Br 81%, Rb 19%; bends Mo₂Br₉ groups"}, {"frequency_cm-1": 49, "symmetry": "E1g", "kinetic_energy_and_motion": "Rb 94%"}, {"frequency_cm-1": 50, "symmetry": "E2g", "kinetic_energy_and_motion": "Rb 89%"}, {"frequency_cm-1": 55, "symmetry": "A1g", "kinetic_energy_and_motion": "Rb 92%"}, {"frequency_cm-1": 59, "symmetry": "E2g", "kinetic_energy_and_motion": "Rb 73%, Br 23%"}, {"frequency_cm-1": 81, "symmetry": "A1g", "kinetic_energy_and_motion": "Br 75%, Mo 17%; bends Mo₂Br₉ groups"}, {"frequency_cm-1": 84, "symmetry": "E1g", "kinetic_energy_and_motion": "Br 88%; bends Mo₂Br₉ groups"}, {"frequency_cm-1": 94, "symmetry": "E2g", "kinetic_energy_and_motion": "Br 95%; bends Mo₂Br₉ groups"}, {"frequency_cm-1": 103, "symmetry": "E1g", "kinetic_energy_and_motion": "Br 85%; bends Mo₂Br₉ groups"}, {"frequency_cm-1": 104, "symmetry": "E2g", "kinetic_energy_and_motion": "Br 90%; bends Mo₂Br₉ groups"}, {"frequency_cm-1": 116, "symmetry": "A1g", "kinetic_energy_and_motion": "Br 80%, Mo 20%; bends Mo₂Br₉ groups"}, {"frequency_cm-1": 132, "symmetry": "E1g", "kinetic_energy_and_motion": "Br 90%; stretches Mo–Br antisymmetrically"}, {"frequency_cm-1": 162, "symmetry": "E2g", "kinetic_energy_and_motion": "Br 98%; stretches Mo–Br"}, {"frequency_cm-1": 186, "symmetry": "A1g", "kinetic_energy_and_motion": "Br 96%; stretches Mo–Br symmetrically"}, {"frequency_cm-1": 229, "symmetry": "E1g", "kinetic_energy_and_motion": "Mo 59%, Br 41%; stretches Mo–Br antisymmetrically"}, {"frequency_cm-1": 244, "symmetry": "E2g", "kinetic_energy_and_motion": "Mo 64%, Br 35%; stretches Mo–Br"}, {"frequency_cm-1": 254, "symmetry": "A1g", "kinetic_energy_and_motion": "Mo 58%, Br 42%; stretches Mo–Br symmetrically"}], "optical_modes_by_where_symmetry_allows_them": {"Raman": "5A1g + 6E1g + 8E2g", "infrared": "5A2u + 7E1u", "neither Raman nor infrared": "A1u + 2A2g + 6B1g + 2B1u + B2g + 5B2u + 6E2u"}}, "ground_state": {"method": "r²SCAN+U+rVV10", "program": "dft", "energy_above_hull_meV_per_atom": 0, "magnetic_order": "antiferromagnetic"}, "notes_on_the_results": {"notes": ["The run for the Raman lines' strengths gave no result.", "The lowest frequency is too near zero to tell whether the crystal would distort, since for such a vibration a real one under 20 cm⁻¹ can't be told from an imaginary one.", "In its harmonic spectrum, by frozen waves, a mode at Γ or on the zone's boundary is too soft, beside the calculation's noise, to be sure of its frequency or that it's real.", "The remaining notes are on the crystal's structure and ground state.", "A U works against bonds between atoms of Mo or W, and favours moments in their place. In this crystal, atoms of Mo or W have moments, and their polyhedra share edges or faces. Not all such neighbours really bond. But if these do, their moments, their couplings and the gap may be false, and a form with shorter bonds may be more stable.", "The gap in r²SCAN+U+rVV10 may be too narrow, but a U on Mo or W can also open a gap in a crystal that is really a metal."]}, "run_times": {"this_property": ["r²SCAN+U+rVV10 finite-difference Γ-point phonons with their ground state (56 atoms, 6 k-points, spin-polarised): 12 min on 16 vCPUs (Intel Xeon).", "PBEsol single point (56 atoms, 6 k-points, spin-polarised): 19 s on 16 vCPUs (Intel Xeon).", "PBEsol DFPT Raman tensors and χ⁽²⁾ with their ground state, stopped by an error (56 atoms, 12 k-points, spin-polarised): 18 min on 32 vCPUs (Intel Xeon).", "Together these used 13 vCPU-hours."]}}